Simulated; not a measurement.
{"formula": "SnSi7N10", "space_group": "Pc", "property": "Bader charges", "method": {"name": "r²SCAN, with Bader's analysis of the density", "program": "our DFT code", "known_error": "In our tests on over 100 crystals, our DFT code's and VASP's mean charges of an element differed by 0.01 e in the median, and by about 0.3 e at most, in perchlorates, where our DFT code's match a calculation with all the electrons."}, "notes": ["Sites are numbered by element in the order of the structure's list, and are given only where an element's atoms differ by 0.05 e or more.", "A Bader charge is not an oxidation state: in a salt it's usually smaller, and in an alloy it also counts how the atoms share the space.", "Our own script averages the atoms' charges, and gives any maximum of the density on a bond between two like atoms of a non-metal or metalloid to those atoms.", "The values leave out spin–orbit coupling.", "The remaining notes are on the crystal's structure and ground state.", "The gap in r²SCAN is typically 20 to 30% too narrow, by our tests."], "values": {"mean_charges_e": {"Sn": 1.29, "Si": 3.2, "N": -2.37}, "charges_of_unlike_sites_e": {"N1": -2.41, "N2": -2.23, "N3": -2.42, "N4": -2.34, "N5": -2.41, "N6": -2.41, "N7": -2.41, "N8": -2.41, "N9": -2.29, "N10": -2.37}, "mean_basin_volumes_Å3": {"Sn": 25.7, "Si": 3.2, "N": 16.6}}, "structure": {"cell": {"a": 6.811, "b": 6.769, "c": 9.685, "beta": 106.22}, "sites": [["Sn", "2a", 0.0113, 0.0036, 0.0022], ["Si", "2a", 0.1215, 0.4032, 0.4073], ["Si", "2a", 0.3088, 0.3832, 0.7157], ["Si", "2a", 0.3675, 0.0257, 0.3493], ["Si", "2a", 0.4977, 0.3689, 0.0199], ["Si", "2a", 0.5491, 0.0243, 0.6572], ["Si", "2a", 0.6755, 0.3639, 0.3241], ["Si", "2a", 0.8575, 0.379, 0.6417], ["N", "2a", 0.0904, 0.4272, 0.7678], ["N", "2a", 0.1733, 0.1666, 0.368], ["N", "2a", 0.3012, 0.4983, 0.557], ["N", "2a", 0.3228, 0.1292, 0.6952], ["N", "2a", 0.4509, 0.1183, 0.0025], ["N", "2a", 0.5113, 0.4605, 0.8565], ["N", "2a", 0.5691, 0.1354, 0.3022], ["N", "2a", 0.7143, 0.4146, 0.158], ["N", "2a", 0.7466, 0.1638, 0.6553], ["N", "2a", 0.9, 0.3717, 0.4656]], "relaxed_in": "r²SCAN", "starting_structure": "a calculated one from the Alexandria database"}, "ground_state": {"method": "r²SCAN", "program": "our DFT code", "energy_above_hull_meV_per_atom": 101, "magnetic_order": "none"}, "run_times": {"this_property": ["Our DFT code, r²SCAN single point with Bader charges (36 atoms, 90 k-points): 39 s on 16 vCPUs (AMD EPYC)."]}}